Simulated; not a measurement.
{"formula": "HgAs2", "space_group": "P-3m1", "property": "band gap under pressure", "method": {"name": "r²SCAN+rVV10, from cells of slightly less and more volume with the shape and atoms relaxed, at 0 K", "program": "dft", "known_error": "In our tests of r²SCAN on nine mostly stiff crystals without moments, the gap's dE/d ln V was on average 1.0 eV from the measured one and its dE/dP 7 meV per GPa, though a soft crystal's error per GPa can be many times that."}, "notes": ["Its molecules, chains or layers are only weakly bound to one another, so the modulus, and any slope per GPa, is rough.", "The slopes leave out spin–orbit coupling, which can change them.", "The remaining notes are on the crystal's structure and ground state.", "With spin–orbit coupling a gap in r²SCAN+rVV10 is usually too narrow, so it needn't be nearer the real one than the gap without."], "caution": "The crystal's structure or ground state is in some doubt; see the notes after the results.", "structure": {"cell": {"a": 3.551, "c": 7.386}, "sites": [["Hg", "1a", 0, 0, 0], ["As", "2d", "1/3", "2/3", 0.4067]], "relaxed_in": "r²SCAN+rVV10", "starting_structure": "a calculated one from the Alexandria database"}, "values": {"gap_slope_with_pressure_meV_per_GPa": -495, "gap_slope_with_log_volume_eV": 10.8, "least_direct_gap_slope_with_log_volume_eV": 3.57, "hydrostatic_bulk_modulus_GPa": 21.8}, "ground_state": {"method": "r²SCAN+rVV10", "program": "dft", "energy_above_hull_meV_per_atom": 37, "band_gap_eV": 0.23, "band_gap_with_spin_orbit_eV": 0.12, "magnetic_order": "none"}, "notes_on_the_results": {"notes": ["With 1% less and more volume (steps of 0.01 in ln V), and the shape and atoms relaxed, the pressure changes by +0.22 and −0.21 GPa, which is a bulk modulus of 21.8 GPa. Each 1% of volume changes a by 0.12% and c by 0.77%.", "The r²SCAN+rVV10 gap changes by −109 meV when squeezed and by +107 meV when stretched, so dE/d ln V is 10.82 eV and dE/dP is −495.3 meV per GPa.", "The least direct gap changes by −37 meV when squeezed and by +35 meV when stretched, so its dE/d ln V is 3.57 eV and its dE/dP is −163.5 meV per GPa.", "The remaining notes are on the crystal's structure and ground state.", "In r²SCAN+rVV10, a gap as narrow as this crystal's is often half the real one, or less."]}, "run_times": {"this_property": ["r²SCAN+rVV10 relaxation in a fixed cell, 5 runs (3 atoms, 540 k-points): from 8 s (1 step) to 38 s (3 steps) on 4 vCPUs (AMD EPYC), summing to 82 s.", "r²SCAN+rVV10 single point with band energies, 3 runs (3 atoms, 375 k-points): from 11 s (bands at 208 k-points) to 14 s (bands at 191 k-points) on 4 vCPUs (AMD EPYC), summing to 36 s.", "Together these used 7.9 vCPU-minutes."]}}